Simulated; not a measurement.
{"formula": "Ca2Ir3Zn", "space_group": "R-3m", "property": "orbital make-up of the electronic states", "method": {"name": "r²SCAN, with Löwdin's projections of the states", "program": "our DFT code", "known_error": "In our tests on 61 crystals, our DFT code and VASP agreed within 0.05 eV on a centre and 1 point on a share nine times in ten, but another choice of orbitals often changes a share by 10 to 60% of itself, and typically moves a centre by 0.1 eV, or by 0.3 for an early metal's d and 0.7 for a metal's p."}, "notes": ["Our DFT code projects the states on free atoms' orbitals, made orthogonal by Löwdin's method, and our own script averages over energy, so counts and shares are approximate.", "A shell's centre is the mean energy of the middle 80% of its filled states, over all its element's atoms, and its marks are the means around their 10% and 90% points. Its count includes its share of the bonds, so a formally empty shell has one too.", "In our tests against measurement (in arXiv:1505.05245 and arXiv:2007.11150), r²SCAN put the d states of Zn and Cd 1.6 to 3.2 eV too high.", "Energies are from the Fermi level, and states are counted down to −12 eV, or −17 for Zn 3d. A shell may have gaps between its marks, so its centre is a mean and needn't be a level. Weight in a distant band can pull a mark far out, and the centre too.", "Densities of states are of both spins, and are converged to about 5%, except beside narrow peaks and in dips. Those at the Fermi level are averaged over about 0.1 eV, so beside a steep edge they take in its tail.", "The rest of the states lies in shells that aren't named, such as most elements' outer s, or in no orbital, as between the atoms. Most metals' empty p shells aren't projected on, so their neighbours' counts and shares take in part of that weight.", "The empty d shell of Ca is projected on for the shares, and not for the counts.", "The d shell of Ca is wide enough to take in part of the neighbours' states, so its weight at the Fermi level can be too high.", "These states are calculated without spin–orbit coupling, which would split Ir 5d."], "caution": "The crystal's structure or ground state is in some doubt; see the notes after the results.", "values": {"filled_shells": {"Ir 5d": {"electrons_per_atom": 8.3, "centre_eV": -2.61, "lower_mark_eV": -4.7, "upper_mark_eV": -0.6}, "Zn 3d": {"electrons_per_atom": 9.9, "centre_eV": -7.42, "lower_mark_eV": -7.7, "upper_mark_eV": -7.0}}, "states_at_the_fermi_level_per_eV_per_atom": 0.65, "mean_states_per_eV_per_atom_in_ranges_from_the_fermi_level": {"−1.5 to 0 eV": 0.79, "−0.3 to 0 eV": 0.76, "0 to 0.3 eV": 0.69, "0 to 1.5 eV": 0.55}, "shares_at_the_fermi_level_percent": {"Ir 5d": 75, "Ca 3d": 9, "Zn 3d": 1, "the rest": 15}, "states_at_the_fermi_level_per_eV_per_atom_of_its_element": {"Ca 3d": 0.18, "Ir 5d": 0.98, "Zn 3d": 0.024}}, "structure": {"cell": {"a": 5.39, "c": 12.699}, "sites": [["Ca", "6c", 0, 0, 0.3774], ["Ir", "9d", 0.5, 0, 0.5], ["Zn", "3a", 0, 0, 0]], "relaxed_in": "r²SCAN", "starting_structure": "a calculated one from the Alexandria database"}, "ground_state": {"method": "r²SCAN", "program": "our DFT code", "energy_above_hull_meV_per_atom": 76, "magnetic_order": "antiferromagnetic", "kind_of_order_is_decided_in_this_method": false}, "notes_on_the_results": {"notes": ["Within 1.5 eV of the Fermi level the density of states, per eV and atom and averaged over about 0.1 eV, is highest (1.03) at −0.40 eV. Within 1.5 eV of the Fermi level it is lowest (0.36) at +0.75 eV.", "The remaining notes are on the crystal's structure and ground state.", "The crystal lies 76 meV per atom above another structure of this formula, one from our own calculations in space group Pmna.", "The magnetic order is undecided, since the lowest states are too close to rank with confidence. DFT often gives a metal weak moments that the real one lacks, so this one's may not be real.", "The moments vanish in a run with spin–orbit coupling, so the magnetic order that is given may exist only without it."]}, "run_times": {"this_property": ["Our DFT code, r²SCAN single point with density of states, 2 runs (12 atoms, 8×8×8 k-mesh, 14×14×14 k-mesh for the density of states, spin-polarised): 52 to 53 s each on 16 vCPUs (AMD EPYC).", "Of these, the runs added for the analysis of the shells (methods run: r²SCAN) used 14 vCPU-minutes.", "Of these, the runs added for the analysis of the Fermi level (methods run: r²SCAN) used 14 vCPU-minutes.", "A calculation may also rest on runs that weren't added for it."]}}